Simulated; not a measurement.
{"formula": "CH6Cl5Hg2N3", "space_group": "C222_1", "property": "orbital make-up of the electronic states", "method": {"name": "r²SCAN+rVV10, with Löwdin's projections of the states", "program": "our DFT code", "known_error": "In our tests on 61 crystals, our DFT code and VASP agreed within 0.05 eV on a centre and 1 point on a share nine times in ten, but another choice of orbitals often changes a share by 10 to 60% of itself, and typically moves a centre by 0.1 eV, or by 0.3 for an early metal's d and 0.7 for a metal's p."}, "notes": ["Our DFT code projects the states on free atoms' orbitals, made orthogonal by Löwdin's method, and our own script averages over energy, so counts and shares are approximate.", "A shell's centre is the mean energy of the middle 80% of its filled states, over all its element's atoms, and its marks are the means around their 10% and 90% points. Its count includes its share of the bonds, so a formally empty shell has one too.", "Energies are from the valence-band top, and states are counted down to −12 eV, or −17 for Hg 5d. A shell may have gaps between its marks, so its centre is a mean and needn't be a level. Weight in a distant band can pull a mark far out, and the centre too.", "The shares of the highest filled and the lowest empty state are means over any states that are degenerate with them. Those within 0.3 eV can differ, since a flatter band nearby can outweigh that state.", "These states are calculated without spin–orbit coupling, which would split Hg 5d.", "The remaining notes are on the crystal's structure and ground state.", "The gap in r²SCAN+rVV10 is typically 20 to 30% too narrow, by our tests."], "caution": "Some of these results are doubtful; see the notes after them.", "values": {"filled_shells": {"Hg 5d": {"electrons_per_atom": 9.9, "centre_eV": -5.5, "lower_mark_eV": -6.2, "upper_mark_eV": -3.8}, "C 2p": {"electrons_per_atom": 1.8, "centre_eV": -6.22, "lower_mark_eV": -8.7, "upper_mark_eV": -4.5}, "N 2p": {"electrons_per_atom": 4.2, "centre_eV": -5.02, "lower_mark_eV": -9.4, "upper_mark_eV": -0.4}, "H 1s": {"electrons_per_atom": 0.5, "centre_eV": -7.29, "lower_mark_eV": -10.2, "upper_mark_eV": -5.9}, "Cl 3p": {"electrons_per_atom": 5.6, "centre_eV": -1.66, "lower_mark_eV": -4.2, "upper_mark_eV": -0.6}}, "shares_within_0.3_eV_of_the_valence_band_top_percent": {"N 2p": 51, "Cl 3p": 42, "Hg 5d": 5, "the rest": 2}, "shares_within_0.3_eV_of_the_conduction_band_bottom_percent": {"Cl 3p": 35, "Hg 5d": 5, "H 1s": 2, "the rest": 58}, "shares_of_the_highest_filled_state_percent": {"Cl 3p": 80, "Hg 5d": 13, "N 2p": 3, "the rest": 3}, "shares_of_the_lowest_empty_state_percent": {"Cl 3p": 33, "Hg 5d": 5, "H 1s": 3, "the rest": 58}}, "structure": {"cell": {"a": 3.906, "b": 15.044, "c": 18.242}, "sites": [["Hg", "8c", 0.1603, 0.1341, 0.4628], ["C", "4b", 0, 0.3833, 0.25], ["N", "4b", 0, 0.2949, 0.25], ["N", "8c", 0.1478, 0.4273, 0.3046], ["H", "8c", 0.087, 0.2595, 0.2932], ["H", "8c", 0.1082, 0.4932, 0.3108], ["H", "8c", 0.2502, 0.3941, 0.3475], ["Cl", "4a", 0.3433, 0, 0], ["Cl", "8c", 0.1383, 0.2013, 0.5797], ["Cl", "8c", 0.1666, 0.1068, 0.3366]], "relaxed_in": "r²SCAN+rVV10", "starting_structure": "a calculated one from the Materials Project"}, "ground_state": {"method": "r²SCAN+rVV10", "program": "our DFT code", "energy_above_hull_meV_per_atom": 26, "magnetic_order": "none"}, "notes_on_the_results": {"notes": ["What a shell has below the lowest energy that is counted, as in the 2s bands of N, O and F, is left out, so its count can be short. That limit may run through a band here, so the marks and centres of H 1s may depend on it.", "The rest of the states lies in shells that aren't named, such as most elements' outer s, or in no orbital, as between the atoms. At the conduction-band bottom it is so large that the named shells are a poor description. Most metals' empty p shells aren't projected on, so their neighbours' counts and shares take in part of that weight."]}, "run_times": {"this_property": ["Our DFT code, r²SCAN+rVV10 single point with density of states (34 atoms, 147 k-points, 675-point k-mesh for the density of states): 3.0 min on 16 vCPUs (Intel Xeon)."]}}